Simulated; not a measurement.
{"formula": "Ba2SrHf2O7", "space_group": "I4/mmm", "property": "Seebeck coefficient against doping and temperature", "of": {"carriers": "electrons"}, "method": {"name": "Boltzmann equation at a constant relaxation time, on r²SCAN's bands with spin–orbit coupling", "program": "The DFT code and BoltzTraP2 26.3.1", "known_error": "In our only tests with gaps over 1 eV in r²SCAN, on three oxides and TiCoSb, whose gaps reach 2.2 eV, it fell short of all 14 measured coefficients, typically by a third. Our checks add no k-points between the lines that a note describes, so a value can occasionally be off by several times what they show, above all where many bands cross near an edge, as in a supercell."}, "notes": ["Each mass is that of one parabolic band with as many electrons and the same conductivity or Seebeck coefficient.", "The values without an axis are for grains of all orientations side by side.", "While one sign of carrier conducts, the coefficient depends on how the relaxation time changes with energy, and not on its length. The second set of values has scattering in proportion to the density of states, which in doped crystals missed measurements by more, nearly always falling short, and sometimes had the wrong sign.", "The highest power factor is sought among the dopings of 10¹⁷ to 10²¹ per cm³ that give the coefficient the carriers' own sign, and leave the Fermi level within 0.5 eV of the gap.", "Doping only moves the Fermi level in the static crystal's bands, which is crude at 10²¹ per cm³. Phonon drag and polarons are left out, and whether the crystal can be so doped or so heated isn't calculated.", "The remaining notes are on the crystal's structure and ground state.", "The gap in r²SCAN is typically 20 to 30% too narrow, by our tests."], "values": {"net_doping_per_cm3": [1e+18, 1e+19, 1e+20, 1e+21], "seebeck_coefficient_microvolt_per_K": {"300 K": [-574, -380, -205, -49], "600 K": [-672, -474, -279, -90], "900 K": [-713, -514, -317, -122]}, "seebeck_coefficient_with_scattering_by_density_of_states_microvolt_per_K": {"300 K": [-469, -277, -136, -49], "600 K": [-624, -428, -247, -81], "900 K": [-684, -486, -293, -103]}, "seebeck_coefficient_by_axis_microvolt_per_K": {"a": {"300 K": [-578, -384, -208, -50], "600 K": [-676, -478, -282, -92], "900 K": [-716, -518, -320, -124]}, "c": {"300 K": [-551, -357, -186, -38], "600 K": [-648, -450, -256, -72], "900 K": [-688, -490, -292, -102]}}, "conductivity_over_relaxation_time_1e18_per_ohm_m_s": {"300 K": [0.023, 0.22, 2.1, 24], "600 K": [0.022, 0.22, 2.1, 24], "900 K": [0.022, 0.22, 2.3, 24]}, "conductivity_over_relaxation_time_by_axis_1e18_per_ohm_m_s": {"a": {"300 K": [0.029, 0.28, 2.7, 32], "600 K": [0.028, 0.28, 2.8, 33], "900 K": [0.03, 0.3, 3.0, 33]}, "c": {"300 K": [0.01, 0.098, 0.85, 7.2], "600 K": [0.0079, 0.079, 0.77, 6.9], "900 K": [0.0074, 0.074, 0.73, 6.7]}}, "fermi_level_above_the_conduction_band_bottom_eV": {"300 K": [-0.1, -0.04, 0.03, 0.2], "600 K": [-0.26, -0.14, -0.01, 0.2], "900 K": [-0.44, -0.26, -0.08, 0.19]}, "conductivity_mass_in_electron_masses": {"300 K": [1.3, 1.3, 1.4, 1.2], "600 K": [1.3, 1.3, 1.3, 1.2], "900 K": [1.3, 1.3, 1.2, 1.1]}, "seebeck_mass_in_electron_masses": {"300 K": [1.9, 1.9, 2.2, 1.7], "600 K": [2.0, 2.0, 2.0, 1.6], "900 K": [1.8, 1.8, 1.8, 1.5]}, "highest_power_factor_over_relaxation_time_1e10_W_per_m_K2_s": {"300 K": 10, "600 K": 24, "900 K": 38}, "doping_at_that_power_factor_per_cm3": {"300 K": 3e+20, "600 K": 4e+20, "900 K": 7e+20}, "seebeck_coefficient_at_that_power_factor_microvolt_per_K": {"300 K": -133, "600 K": -156, "900 K": -157}, "gap_of_these_bands_eV": 4.16}, "structure": {"cell": {"a": 4.145, "c": 21.689}, "sites": [["Ba", "4e", 0, 0, 0.1856], ["Sr", "2a", 0, 0, 0], ["Hf", "4e", 0, 0, 0.4048], ["O", "2b", 0, 0, 0.5], ["O", "4e", 0, 0, 0.3082], ["O", "8g", 0, 0.5, 0.093]], "relaxed_in": "r²SCAN", "starting_structure": "a calculated one from the Alexandria database"}, "ground_state": {"method": "r²SCAN", "program": "dft", "energy_above_hull_meV_per_atom": 36, "magnetic_order": "none"}, "notes_on_the_results": {"notes": ["The bands have a gap of 4.16 eV, against a gap of 4.16 eV without spin–orbit coupling.", "Within 0.3 eV of their bottom, the conduction bands have minima at the zone-boundary point k = (0, 0, 1) (one valley), at a point near k = (0.07, 0.07, 0) (4 valleys, 0.05 eV higher) and at Γ (one valley, 0.11 eV higher). Here k is in the reciprocal axes of the conventional cell. Valleys with a barrier of under 15 meV between them count as one. Where two bands cross, the interpolation can make the crossing look like a valley.", "The sums count the calculated bands' states within 1.2 eV of the band edges, with BoltzTraP2's limit on the Fermi function's argument (fd._FD_XMAX) set to 60. For the second set, our script finds the mean squared velocity at each energy in bins of 0.005 meV, on up to eight randomly shifted k-meshes.", "BoltzTraP2 interpolated the bands from 368 k-points that symmetry leaves distinct, and misses further points near the edges by about 1 meV. The crystal's lattice planes lie up to 10.8 Å apart, so each k-point near a band edge was put on a line of 12 across the zone, at right angles to those planes. As a check, the sums were repeated with lines of half as many, and with a Fourier series that is smoother from one line to the next, each time with other random shifts. That changes the given tables of Seebeck coefficients and conductivities by 1% or less, with a coefficient's size taken as at least 86 μV/K and at most 500."]}, "run_times": {"this_property": ["r²SCAN+SOC single point with band energies, 3 runs (12 atoms, 64 k-points): from 9 s (bands at 30 k-points) to 31 s (bands at 130 k-points) on 16 vCPUs (AMD EPYC), summing to 51 s.", "r²SCAN+SOC single point with band energies (12 atoms, 64 k-points, bands at 226 k-points): 2.4 min on 16 vCPUs (Intel Xeon).", "BoltzTraP2, band interpolation and Boltzmann transport, 3 runs (12 atoms, 17 bands): from 33 s to 58 s (both of those: 368 irreducible k-points) on 4 vCPUs (AMD EPYC), summing to 2.2 min.", "BoltzTraP2, band interpolation and search for valleys (12 atoms, 17 bands, 148 irreducible k-points): 3 s on 4 vCPUs (Intel Xeon).", "Together these used 61 vCPU-minutes."]}}